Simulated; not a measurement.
{"formula": "DyNi(SO4)(OH)3", "space_group": "Pnma", "property": "magnetic ground state among collinear orders", "method": {"name": "r²SCAN+U (U = 2.4 eV on Ni)", "program": "our DFT code", "known_error": "On oxides and halides with a U in our tests, it told rightly whether a magnet has a net moment or is an antiferromagnet in 158 of 184, missed measured ordered moments by 0.3 μB on average, and gave an order to 10 of 11 that really have none. Its competing phases and elements may have used any of our builds. Put on one zero, their energies agreed within 0.13 meV per atom in nine of ten, but about one magnetic run in fifty ended in another state."}, "notes": ["The moments are spins alone, and a site's is that within a sphere whose radius is about 0.4 of its atom's shortest bond.", "Dy is calculated as trivalent, with its 4f electrons held in the core, so their moment and levels are left out. Its PAW file is pslibrary's, regenerated with an added f projector that was set by agreement with VASP.", "In our tests on oxides of divalent Mn or Ni, the gap in r²SCAN with a U was mostly too narrow, by up to 1.8 eV."], "caution": "Some of these results are doubtful; see the notes after them.", "values": {"magnetic_order_without_4f_moments": "antiferromagnetic", "kind_of_order_is_decided_in_this_method": true, "net_moment_without_4f_moments_μB_per_formula_unit": 0.0, "site_moments_without_4f_moments_μB": {"Ni": [1.71, -1.71]}, "list_of_orders": [{"order": "spins opposed in all of the Ni–Ni pairs at 3.62 Å, half at 6.21 Å and all at 6.95 Å", "energy_meV_per_magnetic_atom": -7.1}, {"order": "the ground state's order (spins opposed in all of the Ni–Ni pairs at 3.62 Å, all at 6.21 Å and none at 6.95 Å)", "energy_meV_per_magnetic_atom": -7.1}, {"order": "spins opposed in all of the Ni–Ni pairs at 3.62 Å, half at 6.21 Å and none at 6.95 Å", "energy_meV_per_magnetic_atom": -7.1}, {"order": "spins opposed in all of the Ni–Ni pairs at 3.62 Å, none at 6.21 Å and none at 6.95 Å", "energy_meV_per_magnetic_atom": -7.0}, {"order": "parallel spins", "energy_meV_per_magnetic_atom": 0}]}, "structure": {"cell": {"a": 6.951, "b": 7.236, "c": 10.291}, "sites": [["Dy", "4c", 0.2395, 0.25, 0.197], ["Ni", "4a", 0, 0, 0], ["H", "4c", 0.2301, 0.25, 0.9256], ["H", "8d", 0.0231, 0.0486, 0.7623], ["S", "4c", 0.1199, 0.25, 0.5544], ["O", "4c", 0.0511, 0.25, 0.4171], ["O", "4c", 0.127, 0.25, 0.9896], ["O", "4c", 0.4595, 0.25, 0.8527], ["O", "8d", 0.0466, 0.5667, 0.8079], ["O", "8d", 0.2368, 0.0816, 0.5762]], "relaxed_in": "r²SCAN+U (U = 2.4 eV on Ni)", "starting_structure": "a measured one from the Crystallography Open Database"}, "ground_state": {"method": "r²SCAN+U", "program": "our DFT code", "energy_above_hull_meV_per_atom": 0}, "notes_on_the_results": {"notes": ["By their coarse meshes of k-points, the list's energies can be several meV off.", "Learned potentials relaxed some other structures of this formula and put them higher, and DFT didn't calculate them, so one may still be lower.", "Spins are opposed in all of the Ni–Ni pairs at 3.62 Å. The spins form alternating (011) layers, 3.0 Å apart.", "This is the lowest state found from 15 collinear starts. The list's distances and energies, per Ni, are from rougher runs with fewer k-points, on the structure relaxed from parallel spins. With the full k-points, and relaxed only where that promised a gain, this state lies 7.1 meV per Ni below parallel spins. Relaxing this order promised next to no gain, so its structure is the one to which the parallel start relaxed. The list leaves out further states, from −3.5 up."]}}